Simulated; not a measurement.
{"formula": "Ba6AsN2Br3", "space_group": "C2/m", "property": "effective masses", "method": {"name": "r²SCAN+rVV10 without spin–orbit coupling or phonons, as the bare bands' conductivity masses, averaged over each edge's carriers at 300 K", "program": "The DFT code and BoltzTraP2 26.3.1", "known_error": "We have no test on bands as narrow as its holes', whose masses depend strongly on the functional, and whose real carriers often hop as small polarons, while in our tests the electrons' masses of 12 semiconductors were 8% off HSE06's."}, "notes": ["A carrier's mass is the harmonic mean over directions.", "The distance to the next band is the least at one k-point, among the states within 0.1 eV of the edge.", "Coordinates of k are in the reciprocal axes of the conventional cell.", "The remaining notes are on the crystal's structure and ground state.", "The gap in r²SCAN+rVV10 is typically 20 to 30% too narrow, by our tests."], "structure": {"cell": {"a": 7.443, "b": 12.927, "c": 8.292, "beta": 107.82}, "sites": [["Ba", "4i", 0.3068, 0, 0.8073], ["Ba", "8j", 0.2514, 0.1864, 0.1949], ["As", "2a", 0, 0, 0], ["N", "4g", 0, 0.3316, 0], ["Br", "2d", 0, 0.5, 0.5], ["Br", "4h", 0, 0.156, 0.5]], "relaxed_in": "r²SCAN+rVV10", "starting_structure": "a calculated one from the Alexandria database"}, "values": {"electron_mass_mₑ": 0.7, "electron_masses_by_direction_mₑ": {"at 13° from [10−1]": 0.59, "at 7° from [101]": 0.71, "along b": 0.83}, "electron_density_of_states_mass_mₑ": 1.6, "effective_density_of_conduction_states_at_300_K_per_cm3": 5e+19, "conduction_bottom_at": "zone-boundary point k = (0.5, 0.5, −0.5)", "distance_to_the_next_conduction_band_eV": 0.19, "hole_mass_mₑ": 4.2, "hole_masses_by_direction_mₑ": {"along b": 2.7, "along a": 3.9, "normal to the ab plane": 11}, "hole_density_of_states_mass_mₑ": 7.5, "effective_density_of_valence_states_at_300_K_per_cm3": 5.1e+20, "valence_top_at": "zone-boundary point k = (0.5, 0.5, −0.5)", "distance_to_the_next_valence_band_eV": 0.02}, "ground_state": {"method": "r²SCAN+rVV10", "program": "dft", "energy_above_hull_meV_per_atom": 28, "magnetic_order": "none"}, "run_times": {"this_property": ["r²SCAN+rVV10 single point with band energies, 6 runs (12 atoms, 3×3×3 k-mesh): from 8 s (bands at 44 k-points) to 41 s (bands at 320 k-points) on 16 vCPUs (Intel Xeon), summing to 2.0 min.", "BoltzTraP2, band interpolation and Boltzmann transport (12 atoms, 8 bands, 602 irreducible k-points): 22 s on 4 vCPUs (AMD EPYC).", "Together these used 33 vCPU-minutes."]}}